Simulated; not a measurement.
{"formula": "CdZn3Se4", "space_group": "P-4m2", "property": "point defect", "of": {"defect": "N on Se's site", "site": ["Se", "2g", 0, 0.5, 0.6192]}, "method": {"name": "HSE06 supercell at one k-point, with the atoms held where r²SCAN+rVV10 left them after a search in PBEsol, and corrected for its size", "program": "VASP 6.6.1, with our DFT code for the band gap and the permittivities, and pydefect 0.10.1 for the correction", "known_error": "Only two deep acceptors' levels were checked, which were 0.06 and 0.13 eV deeper than measured."}, "notes": ["Only the nearest neighbours are listed, so longer bonds may be left out.", "A shallow level's depth isn't the hybrid's own, since the model takes its mass and permittivity from the study in r²SCAN.", "The remaining notes are on the crystal's structure and ground state.", "The gap in r²SCAN+rVV10 is typically 20 to 30% too narrow, by our tests."], "caution": "Some of these results are doubtful; see the notes after them.", "structure": {"cell": {"a": 4.051, "c": 11.604}, "sites": [["Cd", "1a", 0, 0, 0], ["Zn", "1d", 0, 0, 0.5], ["Zn", "2f", 0.5, 0.5, 0.2616], ["Se", "2g", 0, 0.5, 0.1432], ["Se", "2g", 0, 0.5, 0.6192]], "relaxed_in": "r²SCAN+rVV10", "starting_structure": "a calculated one from the Alexandria database"}, "values": {"host_band_gap_eV": 2.11, "stable_charges": [0, -1], "transition_levels": [{"charges": "0/-1", "above_valence_band_eV": 0.1, "below_conduction_band_eV": 2.01, "kind": "shallow acceptor"}]}, "ground_state": {"method": "r²SCAN+rVV10", "program": "our DFT code", "energy_above_hull_meV_per_atom": 10, "magnetic_order": "none"}, "notes_on_the_results": {"notes": ["Charges from +1 to −1 were calculated, in a supercell of 64 atoms whose images lie 11.5 Å apart. There, at one mean-value k-point, away from Γ, VASP relaxed nine defect structures with PBEsol, and then, with r²SCAN+rVV10, the best at each charge that the defect held. A relaxation stops, often at its first step in the second functional, once it is predicted to gain under 4 meV more in the first or 8 meV in the second, and that gain is counted. One that runs out of steps may have up to 50 meV left. The size correction (after Kumagai and Oba) uses a static permittivity of 9.5 to 9.6 by axis. Of two sites it is on the one that is lowest at a charge of −1, by 0.18 eV in PBEsol. Its other charges were started only there, and on another site its levels may differ.", "VASP then ran HSE06 on three of the defect's structures and on the perfect cell, with the atoms held. Those are the states that were stable in r²SCAN or might become so, and the hybrid hasn't tested any other charge. The valence-band top is the perfect cell's highest level, moved by r²SCAN's step from its k-point to the true top, and the gap of 2.1 eV is HSE06's by our DFT code.", "As the Fermi level rises through the gap, the defect's charge goes from 0 to −1. (0/−1) is shallow: no deeper state of its hole was found, and a hydrogen-like model with a calculated band mass of 0.65 free-electron masses binds it by roughly 0.096 eV. No positive state was found to be stable in the gap.", "Counting from the valence-band top, the study from r²SCAN+rVV10's energies, in the same gap, has (0/−1) shallow, about 0.096 eV from the valence-band top by a hydrogen-like model.", "At a charge of −1, it has 4 Zn at 1.97 Å, where Se had 4 Zn at 2.45 Å.", "These further numbers aren't settled. Another state at a charge of 0 isn't counted, since some of the charge is in a band. If it is counted, then by HSE06's own states, at 0 and −1, (0/−1) lies 0.14 eV above the valence-band top. The energy of so spread a hole depends on the cell. At its one k-point, the perfect crystal's highest filled level lies 0.13 eV below the valence-band top, and the hole gains up to 0.09 eV by exchange with itself."]}, "run_times": {"this_property": ["Our DFT code, r²SCAN single point, 2 runs (8 atoms): 9 s (50 k-points) and 14 s (196 k-points) on 4 vCPUs (AMD EPYC).", "Our DFT code, r²SCAN single point with band energies, 3 runs (8 atoms): from 7 s (50 k-points, bands at 3 k-points) to 16 s (50 k-points, bands at 58 k-points) on 4 vCPUs (AMD EPYC), summing to 33 s.", "Our DFT code, HSE06 single point (8 atoms, 50 k-points): 25 s on 16 vCPUs (AMD EPYC).", "Our DFT code, r²SCAN DFPT Γ-point phonons, permittivity and Born charges with their ground state (8 atoms, 100 k-points, 324-point k-mesh for the density and further k-points of its own for the field's response): 54 s on 16 vCPUs (AMD EPYC).", "pydefect, finite-size charge corrections, 9 runs: 2 to 3 s each on 4 vCPUs, summing to 19 s.", "Its runs, timed or not, include those on the perfect crystal, and the semilocal search for the defect's structures."]}}